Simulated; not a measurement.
{"formula": "Na2AgCdCl5", "space_group": "Cmc2_1", "property": "spin–orbit splittings at the band edges", "method": {"name": "r²SCAN with spin–orbit coupling", "program": "dft", "known_error": "In our tests on 11 semiconductors with no atom heavier than tellurium, r²SCAN's split-off energies were typically 5% under the measured ones (in Carrier and Wei, arXiv:cond-mat/0403409), while its gaps are usually too narrow, and its spin splittings have had only one test against measurement (Sakano et al., arXiv:1205.3005)."}, "notes": ["The bands, and so the gap, were made self-consistent with spin–orbit coupling, with no atom moved.", "Coordinates of k are in the reciprocal axes of the conventional cell.", "The remaining notes are on the crystal's structure and ground state.", "r²SCAN+rVV10 puts Cu's and Ag's filled d levels too high, so such a compound's gap is typically 1 to 2 eV too narrow, and can close."], "values": {"r²SCAN_gap_without_the_coupling_eV": 3.1, "r²SCAN_gap_with_the_coupling_eV": 3.04, "valence_top_at": "near k = (0.28, 1, 0)", "conduction_bottom_at": "Γ", "valence_spin_splitting_meV": 77, "conduction_spin_splitting_meV": 0, "conduction_spin_splitting_coefficient_α_eV_Å": "under 0.05"}, "structure": {"cell": {"a": 3.855, "b": 16.224, "c": 13.62}, "sites": [["Na", "4a", 0, 0.0707, 0], ["Na", "4a", 0, 0.139, 0.3886], ["Ag", "4a", 0, 0.4448, 0.2242], ["Cd", "4a", 0, 0.244, 0.6253], ["Cl", "4a", 0, 0.0871, 0.5971], ["Cl", "4a", 0, 0.248, 0.984], ["Cl", "4a", 0, 0.2735, 0.2569], ["Cl", "4a", 0, 0.3981, 0.6386], ["Cl", "4a", 0, 0.488, 0.889]], "relaxed_in": "r²SCAN+rVV10", "starting_structure": "a calculated one from the Alexandria database"}, "ground_state": {"method": "r²SCAN+rVV10", "program": "dft", "energy_above_hull_meV_per_atom": 42, "magnetic_order": "none"}, "notes_on_the_results": {"notes": ["Without the coupling, neither edge is a threefold level that lies clear of the other bands, so no split-off energy is given.", "Spins at the valence edge: the band's two branches lie 77 meV apart, with their spins along [0 1 0]. The edge is a valley away from the k-points at which time reversal makes them meet, so it has no linear coefficient. Of such points the band comes nearest to the edge at the zone-boundary point k = (0.5, 0.5, 0), 49 meV lower, near which its branches part by 2αk, with α of 0.11 eV Å roughly along [1 0 0] and next to nothing across it.", "Spins at the conduction edge: the band's two branches lie within 1 meV of each other. Near Γ they have no splitting that is linear in k, or one with a coefficient under 0.05 eV Å."]}, "run_times": {"this_property": ["r²SCAN single point, 2 runs (18 atoms): 45 s (24 k-points) and 69 s (120 k-points) on 4 vCPUs (Intel Xeon).", "r²SCAN single point with band energies (18 atoms, 24 k-points, bands at 83 k-points): 16 s on 16 vCPUs (AMD EPYC).", "r²SCAN single point with band energies (18 atoms, 24 k-points, bands at 13 k-points): 71 s on 4 vCPUs (Intel Xeon).", "r²SCAN+SOC single point with band energies (18 atoms, 24 k-points, with a search for the band edges over many further k-points): 71 s on 16 vCPUs (Intel Xeon).", "Together these used 36 vCPU-minutes."]}}